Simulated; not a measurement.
{"formula": "MgTi2O5", "space_group": "Cmcm", "property": "pair of antisites", "of": {"defect": "Mg and Ti on each other's sites", "charge": 0}, "method": {"name": "r²SCAN supercell, relaxed in a fixed cell", "program": "dft", "known_error": "It wasn't checked against measurement; in seven tests a larger cell changed it by up to 0.34 eV, and may change it by more where the two atoms aren't neighbours or leave their sites."}, "notes": ["Two nearby atoms of unlike elements, from among Mg and Ti, were exchanged in a supercell of 96 atoms that repeats every 10.4 Å, and all atoms were relaxed in the fixed cell.", "Only the neutral defect was calculated, though in a crystal with a gap a charged one may cost less.", "The remaining notes are on the crystal's structure and ground state.", "In a wide-gap oxide of Ti, V, Nb, Ta, Mo or W, the gap in r²SCAN is typically 0 to 15% below the measured edge of absorption, by our tests."], "structure": {"cell": {"a": 3.728, "b": 9.724, "c": 10.015}, "sites": [["Mg", "4c", 0, 0.196, 0.25], ["Ti", "8f", 0, 0.1328, 0.5672], ["O", "4c", 0, 0.7833, 0.25], ["O", "8f", 0, 0.0465, 0.113], ["O", "8f", 0, 0.3137, 0.0623]], "relaxed_in": "r²SCAN", "starting_structure": "a calculated one from the Materials Project"}, "values": {"energy_to_exchange_two_nearby_atoms_eV": 0.48}, "ground_state": {"method": "r²SCAN", "program": "dft", "energy_above_hull_meV_per_atom": 0, "magnetic_order": "none"}, "notes_on_the_results": {"notes": ["The cheapest pair is Mg–Ti (3.24 Å), whose exchange takes 0.48 eV.", "The mean distance to the atoms that were nearest to each site goes from 2.08 to 1.98 Å with Ti on Mg's site and from 1.93 to 2.04 Å with Mg on Ti's site.", "The crystal's gap in r²SCAN is 3.26 eV, and the swap leaves no level deep in it, and no free electrons or holes.", "A learned potential (PET-OMat) gave DFT its first guesses, and found no other low minimum by pushing the atoms around this pair, leaving aside any in which it goes back. Also relaxed: Mg–Ti (3.10 Å), 0.17 eV higher."]}, "run_times": {"this_property": ["The learned potential PET-OMat, relaxations of a supercell with an antisite pair (96 atoms, 2 defect positions): 54 s on 16 vCPUs (Intel Xeon).", "r²SCAN relaxation in a fixed cell, 3 runs (96 atoms, 8 k-points): from 2.9 min (6 steps) to 9.5 min (5 steps) on 16 vCPUs (AMD EPYC), summing to 16 min.", "r²SCAN single point, 5 runs (96 atoms): from 63 s (18 k-points) to 2.6 min (8 k-points, spin-polarised) on 16 vCPUs (AMD EPYC), summing to 9.6 min.", "r²SCAN single point, 2 runs (16 atoms): 13 s (48 k-points) and 25 s (108 k-points) on 4 vCPUs.", "Together these used 7.0 vCPU-hours.", "Its runs, timed or not, include those on the perfect crystal."]}}